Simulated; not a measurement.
{"formula": "SnSe", "space_group": "Pnma", "property": "point defect", "of": {"defect": "Mg on Sn's site"}, "method": {"name": "HSE06 supercell at one k-point, with the atoms held where r²SCAN+rVV10 left them after a search in PBEsol, and corrected for its size", "program": "VASP 6.6.1, with our DFT code for the band gap and the permittivities, and pydefect 0.10.1 for the correction"}, "notes": ["Charges from +2 to −2 were calculated, in a supercell of 48 atoms whose images lie 10.0 Å apart. There, at one mean-value k-point, away from Γ, VASP relaxed 15 defect structures with PBEsol, and then, with r²SCAN+rVV10, the best at each charge that the defect held. A relaxation stops, often at its first step in the second functional, once it is predicted to gain under 4 meV more in the first or 8 meV in the second, and that gain is counted. One that runs out of steps may have up to 50 meV left. The size correction (after Kumagai and Oba) uses a static permittivity of 26 to 37 by axis.", "An electron that might trap itself beside it wasn't sought. Only the nearest neighbours are listed, so longer bonds may be left out."], "caution": "The crystal's structure or ground state is in some doubt; see the notes after the results.", "values": {"host_band_gap_eV": 1.04, "stable_charges": [0], "transition_levels": []}, "structure": {"cell": {"a": 11.528, "b": 4.121, "c": 4.577}, "sites": [["Sn", "4c", 0.1179, 0.25, 0.1162], ["Se", "4c", 0.3536, 0.25, 0.0145]], "relaxed_in": "r²SCAN+rVV10", "starting_structure": "a calculated one from the Open Quantum Materials Database"}, "ground_state": {"method": "r²SCAN+rVV10", "program": "our DFT code", "energy_above_hull_meV_per_atom": 0, "magnetic_order": "none"}, "notes_on_the_results": {"notes": ["VASP then ran HSE06 on one of the defect's structures and on the perfect cell, with the atoms held. Those are the states that were stable in r²SCAN or might become so, and the hybrid hasn't tested any other charge. The valence-band top is the perfect cell's highest level, moved by r²SCAN's step from its k-point to the true top, and the gap of 1.0 eV is HSE06's by our DFT code. These values leave out spin–orbit coupling, which narrows the ground state's gap by 0.03 eV.", "The defect is neutral at every Fermi level, with no level found in the gap. No positive state was found to be stable in the gap. No negative state was found to be stable in the gap.", "Counting from the valence-band top, the study from r²SCAN+rVV10's energies, in the same gap, has no level in the gap.", "At a charge of 0, it has 3 Se at 2.54 to 2.58 Å, where Sn had 3 Se at 2.77 Å, and lies 0.5 Å off the site.", "The remaining notes are on the crystal's structure and ground state.", "The crystal's relaxation began in space group Pmc2_1 with 8 atoms in the primitive cell, and ended within 0.03 Å of the higher symmetry of space group Pnma.", "At its size, the gap in r²SCAN+rVV10 is typically 20 to 40% too narrow, by our tests, and can be under half the real one."], "on_the_method": {"known_error": "This sort of defect wasn't checked systematically, but donors' levels deeper than 0.1 eV were 0.3 eV from measured ones on average, and anion vacancies' 0.5 eV."}}, "run_times": {"this_property": ["Our DFT code, r²SCAN single point, 2 runs (8 atoms): 8 s (48 k-points) and 13 s (192 k-points) on 4 vCPUs (AMD EPYC).", "Our DFT code, r²SCAN single point with band energies, 3 runs (8 atoms, 48 k-points): from 11 s (bands at 27 k-points) to 17 s (bands at 50 k-points) on 4 vCPUs (AMD EPYC), summing to 45 s.", "Our DFT code, HSE06 single point with band energies (8 atoms, 72 k-points, bands at 5 k-points): 94 s on 16 vCPUs (AMD EPYC).", "Our DFT code, r²SCAN single point with band energies (8 atoms, 96 k-points, bands at 4 k-points): 16 s on 4 vCPUs (Intel Xeon).", "Our DFT code, r²SCAN DFPT Γ-point phonons, permittivity and Born charges with their ground state (8 atoms, 100 k-points, 440-point k-mesh for the density and further k-points of its own for the field's response): 2.2 min on 16 vCPUs (AMD EPYC).", "pydefect, finite-size charge corrections, 12 runs: 2 to 3 s each on 4 vCPUs (AMD EPYC), summing to 32 s.", "Its runs, timed or not, include those on the perfect crystal, and the semilocal search for the defect's structures."]}}